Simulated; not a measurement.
{"formula": "Cu3NbSeS3", "space_group": "R3m", "property": "Pockels effect", "method": {"name": "r²SCAN perturbation theory for χ⁽²⁾, the Raman tensors, the Born charges and the vibrations at Γ, in a clamped cell at 0 K and at low optical frequency", "program": "The DFT code, with our own scripts for combining those by Veithen, Gonze and Ghosez's formula", "known_error": "In our tests on ten bulk crystals with gaps over 1.5 eV in r²SCAN, a main entry was typically 16% from the measured one and 0.6 to 1.3 times it, but three or four times off against films of AlN and GaN, and other entries were rougher."}, "notes": ["r is in Voigt's notation, with x along a and z along c. Symmetry gives the entries that aren't listed, and all change sign in the inverted crystal.", "Each largest value is over all polarisations of the light and directions of the field. The field's sense, which isn't given, is the one that makes r positive, and its parts' signs follow that.", "A field E changes the refractive index n by −n³rE/2.", "Copper's filled 3d levels lie too high in r²SCAN, which often makes the gap far too narrow, so the electrons' response may be several times too large.", "The remaining notes are on the crystal's structure and ground state.", "r²SCAN puts Cu's and Ag's filled d levels too high, so such a compound's gap is typically 0.6 to 1.1 eV too narrow, and can close."], "structure": {"cell": {"a": 7.885, "c": 9.412}, "sites": [["Cu", "9b", 0.1637, 0.8363, 0], ["Nb", "3a", 0, 0, 0.1705], ["Se", "3a", 0, 0, 0.4296], ["S", "9b", 0.1743, 0.8257, 0.7528]], "relaxed_in": "r²SCAN", "starting_structure": "a calculated one from the Open Quantum Materials Database"}, "values": {"largest_r_pm_per_V": 0.98, "largest_n3r_pm_per_V": 15.6, "largest_n3r_over_the_permittivity_along_the_field_pm_per_V": 2.35, "of_the_largest_r": {"light_polarised": "at θ = 68° from z and φ = −30° from x", "field": "at θ = 59° from z and φ = −30° from x", "electrons_part_pm_per_V": 1.09, "ions_part_pm_per_V": -0.11, "clamped_permittivity_along_the_field": 6.65, "vibrations_that_give_most": [{"frequency_cm-1": 416, "part_pm_per_V": -0.19, "kinetic_energy": "84% on S and 14% on Nb"}, {"frequency_cm-1": 312, "part_pm_per_V": 0.18, "kinetic_energy": "40% on Se, 40% on Nb and 16% on S"}]}, "r_pm_per_V": {"r33": -0.76, "r13": 0.71, "r51": 0.64, "r22": 0.45}, "electrons_parts_pm_per_V": {"r33": -0.83, "r13": 0.74, "r51": 0.73, "r22": 0.53}, "ions_parts_pm_per_V": {"r33": 0.07, "r13": -0.02, "r51": -0.08, "r22": -0.07}, "refractive_indices_for_light_polarised": {"across c": 2.514, "along c": 2.531}}, "ground_state": {"method": "r²SCAN", "program": "dft", "energy_above_hull_meV_per_atom": 0, "magnetic_order": "none"}, "notes_on_the_results": {"notes": ["The electrons' response keeps r²SCAN's own gap, which is about 1.7 eV on its k-mesh, though a mesh can miss the band edges. The cell is clamped, as above its acoustic resonances, so the part that a piezoelectric strain adds is left out.", "The product n³r is largest for about the same light and field as r.", "The ratio of n³r to the clamped permittivity along the field is largest for about the same light and field as r."]}, "run_times": {"this_property": ["r²SCAN DFPT Raman tensors and χ⁽²⁾ with their ground state (8 atoms, 4×4×4 k-mesh, 6×6×6 k-mesh for the density and further k-points of its own for the field's response): 1.8 min on 16 vCPUs (Intel Xeon).", "r²SCAN DFPT Γ-point phonons, permittivity and Born charges with their ground state (8 atoms, 108 k-points, further k-points of its own for the field's response): 32 s on 16 vCPUs (AMD EPYC).", "Together these used 37 vCPU-minutes."]}}